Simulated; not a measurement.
{"formula": "Na5Pr4Si4O16F", "space_group": "I-4", "property": "point defect", "of": {"defect": "F vacancy"}, "method": {"name": "HSE06 supercell at one k-point, with the atoms held where r²SCAN left them after a search in PBEsol, and corrected for its size", "program": "VASP 6.6.1, with our DFT code for the band gap and the permittivities, and pydefect 0.10.1 for the correction", "known_error": "Seven anion vacancies' levels were 0.5 eV from measured ones on average."}, "notes": ["Charges from +1 to −1 were calculated, in a supercell of 90 atoms whose images lie 11.8 Å apart. There, at one mean-value k-point, away from Γ, VASP relaxed six defect structures with PBEsol, and then, with r²SCAN, the best at each charge that the defect held. A relaxation stops, often at its first step in the second functional, once it is predicted to gain under 4 meV more in the first or 8 meV in the second, and that gain is counted. One that runs out of steps may have up to 50 meV left. The size correction (after Kumagai and Oba) uses a static permittivity of 10.5 to 16.8 by axis.", "The remaining notes are on the crystal's structure and ground state.", "Pr is calculated as trivalent, with its 4f electrons held in the core, so their moment and levels are left out. Its PAW file is pslibrary's, regenerated with an added f projector that was set by agreement with VASP.", "Pr's filled 4f level can really lie above the anions' bands, and narrow the gap greatly.", "The gap in r²SCAN is usually too narrow, unless a real 4f level lies inside it."], "caution": "Some of these results are doubtful; see the notes after them.", "values": {"host_band_gap_eV": 6.24, "stable_charges": [1, 0, -1], "transition_levels": [{"charges": "+1/0", "above_valence_band_eV": 4.93, "below_conduction_band_eV": 1.31}, {"charges": "0/-1", "above_valence_band_eV": 5.67, "below_conduction_band_eV": 0.57}]}, "structure": {"cell": {"a": 12.019, "c": 5.495}, "sites": [["Na", "2a", 0, 0, 0], ["Na", "8g", 0.0885, 0.3947, 0.4839], ["Pr", "8g", 0.1177, 0.8155, 0.48], ["Si", "8g", 0.1008, 0.2478, 0.991], ["O", "8g", 0.0371, 0.2183, 0.7378], ["O", "8g", 0.0452, 0.1832, 0.22], ["O", "8g", 0.1052, 0.3825, 0.0333], ["O", "8g", 0.2018, 0.7715, 0.0493], ["F", "2b", 0, 0, 0.5]], "relaxed_in": "r²SCAN", "starting_structure": "a calculated one from the Materials Project"}, "ground_state": {"method": "r²SCAN", "program": "our DFT code", "energy_above_hull_meV_per_atom": 0, "magnetic_order_without_4f_moments": "none"}, "notes_on_the_results": {"notes": ["VASP then ran HSE06 on three of the defect's structures and on the perfect cell, with the atoms held. Those are the states that were stable in r²SCAN or might become so, and the hybrid hasn't tested any other charge. The valence-band top is the perfect cell's highest level, moved by r²SCAN's step from its k-point to the true top, and the gap of 6.2 eV is HSE06's by our DFT code. The 4f electrons of Pr are held in the core, so any band edge, level or trapping that they would bring is left out.", "As the Fermi level rises through the gap, the defect's charge goes from +1 to 0, then −1. (+1/0) lies 4.93 eV above the valence-band top and 1.31 eV below the conduction-band bottom. (0/−1) lies 5.67 eV above the valence-band top and 0.57 eV below the conduction-band bottom.", "Counting from the valence-band top, the study from r²SCAN's energies, in the same gap, has (+1/0) at 4.89 eV; (0/−1) at 5.68 eV.", "At a charge of +1, its 4 nearest Pr (at first 2.63 Å away) move about 0.1 Å outwards, its 8 nearest O (at first 2.74 to 2.97 Å away) move about 0.1 Å inwards, and its 2 nearest Na (at first 2.75 Å away) move about 0.25 Å outwards. At a charge of 0, with one unpaired electron and 72% of the atoms' spin on four Pr, its 4 nearest Pr (at first 2.63 Å away) move by under 0.05 Å on average, its 8 nearest O (at first 2.74 to 2.97 Å away) move by under 0.05 Å on average, and its 2 nearest Na (at first 2.75 Å away) move about 0.1 Å outwards. At a charge of −1, its 4 nearest Pr (at first 2.63 Å away) move about 0.05 Å inwards, its 8 nearest O (at first 2.74 to 2.97 Å away) move about 0.1 Å outwards, and its 2 nearest Na (at first 2.75 Å away) move about 0.05 Å inwards.", "HSE06 often makes so wide a gap too narrow, by a few tenths of an eV or, in the widest, by over 2 eV, so levels may lie further from one edge or both than is given, and one just inside the true gap may be missed."]}, "run_times": {"this_property": ["Our DFT code, r²SCAN single point (30 atoms, 24 k-points): 25 s on 4 vCPUs (Intel Xeon).", "Our DFT code, HSE06 single point with band energies (30 atoms, 24 k-points, bands at 1 k-point): 79 s on 16 vCPUs (AMD EPYC).", "Our DFT code, r²SCAN single point with band energies (30 atoms, 81 k-points, bands at 4 k-points): 14 s on 16 vCPUs (Intel Xeon).", "Our DFT code, r²SCAN DFPT Γ-point phonons, permittivity and Born charges with their ground state (30 atoms, 24 k-points): 25 min on 16 vCPUs (Intel Xeon).", "pydefect, finite-size charge corrections, 7 runs: 2 to 3 s each on 4 vCPUs (AMD EPYC), summing to 15 s.", "Its runs, timed or not, include those on the perfect crystal, and the semilocal search for the defect's structures."]}}